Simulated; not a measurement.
{"formula": "SnS", "space_group": "P3m1", "property": "band gap", "method": {"name": "HSE06, without phonons or spin–orbit coupling, but for the values that name the coupling", "program": "dft", "known_error": "In our tests on 27 semiconductors to which it gave under 1 eV, HSE06 missed the measured gap by 0.2 eV on average."}, "notes": ["The change that spin–orbit coupling makes to the gap is from HSE06 made self-consistent with it.", "In our tests on 16 gaps under 4 eV, HSE06 with the coupling was 0.2 eV narrower than measured on average, and it can be 1 eV narrower in an ionic crystal."], "values": {"band_gap_eV": 0.67, "gap_type": "indirect", "valence_top_at": "A", "conduction_bottom_at": "H", "least_direct_gap_eV": 1.84, "least_direct_gap_at": "A", "band_gap_with_spin_orbit_eV": 0.59, "least_direct_gap_with_spin_orbit_eV": 1.82}, "measured": ["Measured on SnS (herzenbergite, Pnma): band gap 1.1 eV (indirect).", "Measured on SnS (orthorhombic, Pnma): band gap 1.07 eV (ceramic).", "Measured on SnS (Pnma): band gap 1.07 eV.", "Measured on SnS (orthorhombic, Pnma): smallest direct gap 1.3 eV (approximate).", "Measured on SnS (orthorhombic alpha, Pnma): smallest direct gap 1.5 eV.", "Measured on SnS (orthorhombic layered, Pnma): smallest direct gap 1.33 eV (single crystal, 300 K, spectroscopic ellipsometry)."], "structure": {"cell": {"a": 3.754, "c": 4.534}, "sites": [["Sn", "1a", 0, 0, 0], ["S", "1b", "1/3", "2/3", 0.3229]], "relaxed_in": "r²SCAN+rVV10", "starting_structure": "a calculated one from the Alexandria database"}, "ground_state": {"method": "r²SCAN+rVV10", "program": "dft", "energy_above_hull_meV_per_atom": 112, "band_gap_eV": 0.35, "band_gap_with_spin_orbit_eV": 0.26, "magnetic_order": "none"}, "notes_on_the_results": {"notes": ["The remaining notes are on the crystal's structure and ground state.", "The crystal lies 112 meV per atom above another structure of this formula, a measured one (COD 8104281) in space group Pnma."]}, "run_times": {"this_property": ["HSE06 single point with band energies, 2 runs (2 atoms): 9 s (100 k-points, bands at 2 k-points) and 10 s (288 k-points, bands at 1 k-point) on 16 vCPUs (Intel Xeon).", "HSE06+SOC single point with band energies (2 atoms, 100 k-points, bands at 2 k-points): 32 s on 16 vCPUs (Intel Xeon).", "Together these used 14 vCPU-minutes."]}}